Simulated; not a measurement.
{"formula": "Na3Fe(CO3)(PO4)", "space_group": "P2_1/m", "property": "altermagnetism and spin splitting", "method": {"name": "r²SCAN+U (U = 2.5 eV on Fe)", "program": "dft", "known_error": "Its classing of a given order agreed with a second analysis for all 137 antiferromagnets in our tests, so it is as sure as the calculated order and structure."}, "notes": ["These values belong to the calculated collinear order, which may well not be the real one, and another order would have others.", "In the calculated order, spins are opposed in half of the Fe–Fe pairs at 4.79 Å and in half at 5.09 Å. The real crystal's pattern can be another.", "The remaining notes are on the crystal's structure and ground state.", "In our tests on oxides, the gap in r²SCAN with a U missed measured ones by 0.5 eV on average, and was about as often too wide as too narrow.", "r²SCAN+U can choose the wrong magnetic order, or give one to a crystal that really has none."], "values": {"is_altermagnet": false, "largest_spin_moment_within_a_sphere_μB": 3.46}, "structure": {"cell": {"a": 5.137, "b": 6.559, "c": 8.983, "beta": 89.43}, "sites": [["Na", "2e", 0.2337, 0.25, 0.4179], ["Na", "4f", 0.2499, 0.5007, 0.7626], ["Fe", "2e", 0.7803, 0.25, 0.853], ["C", "2e", 0.7266, 0.25, 0.5585], ["P", "2e", 0.3001, 0.25, 0.0874], ["O", "2e", 0.1659, 0.25, 0.9361], ["O", "2e", 0.5172, 0.25, 0.6388], ["O", "2e", 0.5987, 0.25, 0.0644], ["O", "2e", 0.7144, 0.25, 0.4159], ["O", "2e", 0.9499, 0.25, 0.6234], ["O", "4f", 0.222, 0.0621, 0.1825]], "relaxed_in": "r²SCAN+U (U = 2.5 eV on Fe)", "starting_structure": "a measured one from the Crystallography Open Database"}, "ground_state": {"method": "r²SCAN+U", "program": "dft", "energy_above_hull_meV_per_atom": 0, "magnetic_order": "antiferromagnetic"}, "notes_on_the_results": {"notes": ["It isn't an altermagnet, since a translation takes one spin's atoms to the other's, which makes the two spins' bands the same at every k-point. None of the orders that were searched is one."]}}